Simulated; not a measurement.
{"property": "binding energies and charge levels of a defect pair", "host": "monoclinic ZrO₂", "formula": "ZrO2", "space_group": "P2_1/c", "defect": "Hf on a site of Zr next to an interstitial F", "symbol": "Hf_Zr–F_i", "method": "The defects' values and the gaps are calculated by DFT, and not measured. The main ones are the hybrid HSE06's, with PBE0's and r²SCAN's beside them where those were obtained. The program is the DFT code, a plane-wave PAW code, at 420 eV, with one mean-value k-point in each supercell. In every functional the cell is held at r²SCAN's lattice, and the host's sites and the distances between them are r²SCAN's. At each charge r²SCAN relaxed many starts in the small cell (sites, bonds made or broken, spins and random moves), and the best of those in the main cell. HSE06 then relaxed the best few at the charges that might be stable, with further starts where a carrier might settle on one atom. PBE0, whose gap is wider, relaxed HSE06's lowest states again. Charged cells have Kumagai and Oba's correction (Phys. Rev. B 89, 195205), by our own code, with the static permittivity. Band edges are the perfect crystal's in the same functional, a hybrid's from a coarse mesh plus r²SCAN's change to a fine one, and they aren't shifted to the measured gap. As a check of the size, r²SCAN's lowest structures were relaxed again in the large cell. There is no spin–orbit coupling, dispersion term or vibrational energy. Each run's spin is collinear and fixed. Open shells with no net spin were tried only on dangling bonds in a covalent crystal, or where some moments had turned over by themselves. Holes on separate anions were mostly tried only with parallel spins, so their net spin is undecided.", "known_error": "Against 60 measured levels of pairs, most of them in Si and none a deep one in an oxide, this method's HSE06 missed by 0.09 eV on average and by at most 0.42, so close levels or spins may be in the wrong order, and 14 of the 60 came out metastable or at or beyond a band's edge. Against 18 measured binding energies HSE06 missed by 0.21 eV on average and by at most 0.74, nearly always binding too strongly. Other functionals' values weren't checked against measurements. Levels in wide-gap oxides and nitrides are probably less sure, since they move with the share of exact exchange. The large cell moved about 95% of r²SCAN's levels and bindings by 0.09 eV or less, though it tends to move a layered host's further. Searching 61 defects again, with three times the random moves, found a lower state in HSE06 for 5 of them, by 0.2 to 0.5 eV, and at 7 of 183 stable charges.", "definitions": "The two parts are nearest neighbours of their kinds of site, and an interstitial lies beside its partner or on an atom beside it. A binding energy is the separate parts' energy less the pair's, so it's positive where they attract. At a fixed charge the parts share it in the cheapest way that their counted states allow, which may leave a hole (h⁺) or an electron (e⁻) to the crystal. At a given Fermi level each has its own stable charge, and electrons come and go at that level. A neutral defect is the lowest of its neutral state and its charged ones with their carriers given to the crystal, at the band's edge or self-trapped. Each charge has the lowest sites, shape and spin that were found for it, so a level may join states on unlike sites. Levels are thermodynamic. Stable charges, structures and unlabelled values are HSE06's. A level at or just beyond an edge is of a localised state, and may lie inside the real gap, above all where HSE06's is too narrow. Another functional's values are for the same charges, from its own valence band, and may lie outside its own gap. They're left out where no such state was obtained in it, or its lowest isn't counted. A state isn't counted if a carrier has over 30% of its weight spread on the far half of the atoms, so shallow, hydrogen-like levels are missing, and such a donor or acceptor shows as charged across the gap. Nor is one in which the host breaks down at an extreme charge, by joining its anions with more holes than the parts bring or by further atoms leaving their sites, though most that have a milder charge's shape do count, as do most pairs with v_O at +2. Such states weren't searched in full. A state's energy is its cell's less the perfect cell's, with its electrons exchanged at the valence band's top and no reservoir for its atoms. Its nearest atoms are in Å from its middle. An atom's moment is the spin in its share of the cell, which can be a neighbour's dangling bond's. A small v is a vacancy.", "notes_with_values_in_HSE06_unless_they_name_another_method": ["Some of these results are doubtful; see the notes after them."], "band_gap_eV": {"HSE06": 5.21, "PBE0": 5.97, "r2SCAN": 4.16}, "binding_energies": {"at_fixed_charge": [{"reaction": "Hf_Zr(0) + F_i(+1) → Hf_Zr–F_i(+1)", "doubt": "Undecided, since in HSE06 it would move by -0.4 eV with the rearranged states that aren't counted.", "binding_eV": {"HSE06": 0.01, "PBE0": 0.01, "r2SCAN": 0.02, "r2SCAN_in_the_large_cell": 0.02}}, {"reaction": "Hf_Zr(0) + F_i(0) → Hf_Zr–F_i(0)", "binding_eV": {"HSE06": -0.12, "PBE0": -0.12, "r2SCAN": -0.06, "r2SCAN_in_the_large_cell": -0.07}}, {"reaction": "Hf_Zr(0) + F_i(-1) → Hf_Zr–F_i(-1)", "binding_eV": {"HSE06": 0.0, "PBE0": 0.0, "r2SCAN": 0.0, "r2SCAN_in_the_large_cell": 0.01}}], "by_fermi_level_in_HSE06": [{"fermi_level": "the host's own trapped hole's", "reaction": "Hf_Zr(0) + F_i(+1) → Hf_Zr–F_i(+1)", "doubt": "Undecided, since in HSE06 it would move by -0.4 eV with the rearranged states that aren't counted.", "binding_eV": {"HSE06": 0.01}}, {"fermi_level": "mid-gap", "reaction": "Hf_Zr(0) + F_i(-1) → Hf_Zr–F_i(-1)", "binding_eV": {"HSE06": 0.0}}, {"fermi_level": "the conduction band's bottom", "reaction": "Hf_Zr(0) + F_i(-1) → Hf_Zr–F_i(-1)", "binding_eV": {"HSE06": 0.0}}], "between_neutral_defects_in_HSE06": {"binding_eV": {"HSE06": -0.12}, "with_their_carriers_in_the_crystal": []}}, "stable_charges_in_HSE06": [1, 0, -1], "charge_transition_levels": [{"transition": "(+1/0)", "above_valence_band_eV": {"HSE06": 0.65, "PBE0": 1.04, "r2SCAN": 0.03, "r2SCAN_in_the_large_cell": 0.03}, "below_conduction_band_in_HSE06_eV": 4.55}, {"transition": "(0/-1)", "above_valence_band_eV": {"HSE06": 1.18, "PBE0": 1.56, "r2SCAN": 0.58, "r2SCAN_in_the_large_cell": 0.59}, "below_conduction_band_in_HSE06_eV": 4.03}], "parts_alone": {"Hf_Zr": {"stable_charges_in_HSE06": [0], "charge_transition_levels": []}, "F_i": {"stable_charges_in_HSE06": [1, 0, -1], "charge_transition_levels": [{"transition": "(+1/0)", "above_valence_band_eV": {"HSE06": 0.52, "PBE0": 0.9, "r2SCAN": -0.06, "r2SCAN_in_the_large_cell": -0.05}, "below_conduction_band_in_HSE06_eV": 4.69}, {"transition": "(0/-1)", "above_valence_band_eV": {"HSE06": 1.3, "PBE0": 1.68, "r2SCAN": 0.65, "r2SCAN_in_the_large_cell": 0.66}, "below_conduction_band_in_HSE06_eV": 3.91}]}}, "states": [{"method": "HSE06", "charge": 1, "stable_for_fermi_levels_eV": [0.0, 0.65], "net_spin_μB": 2, "structure": "One Hf lies on a 7-fold site of Zr, with 7 O at 2.07 to 2.22 Å. One F lies between the sites, with 6 O at 2.11 to 2.70 Å and 3 Zr at 2.28 to 2.54 Å. Those two atoms are 3.52 Å apart. Its largest moments, in μB, are 0.79 on O, 0.72 on O, 0.20 on O and 0.18 on F.", "energy_eV": {"HSE06": -12341.322}, "of_which_Kumagai_Oba_correction_eV": 0.192, "nearest_atoms": ["Hf 0.22 0.16 1.74", "F -0.22 -0.16 -1.74", "O -1.07 -1.31 2.41", "O -1.50 1.26 1.33", "O 0.85 1.63 3.10", "O -0.01 -1.72 -3.15", "O 1.68 -0.98 0.66", "O -0.85 -0.93 0.19", "O 1.29 -0.91 3.31", "O 1.23 1.65 0.44", "Zr 1.04 0.19 -3.60", "Zr 0.64 -2.14 -0.99", "O -1.18 2.13 -1.22", "Zr -2.33 0.58 -0.52", "O 2.18 -0.96 -1.96", "O -0.69 1.24 -3.91", "O 1.74 1.64 -2.19", "O -2.98 -0.95 -1.93"], "next_state_found": {"method": "HSE06", "higher_by_eV": {"HSE06": 0.17}, "net_spin_μB": 2, "structure": "One Hf lies on a 7-fold site of Zr, with 7 O at 2.06 to 2.26 Å. One F lies between the sites, with 5 O at 2.11 to 2.61 Å and 2 Zr at 2.15 to 2.56 Å. Those two atoms are 3.31 Å apart. Its largest moments, in μB, are 0.80 on O, 0.76 on O, 0.23 on F and 0.13 on O."}}, {"method": "HSE06", "charge": 0, "stable_for_fermi_levels_eV": [0.65, 1.18], "net_spin_μB": 1, "structure": "One Hf lies on a 7-fold site of Zr, with 7 O at 2.07 to 2.25 Å. One F lies between the sites, with 5 O at 2.09 to 2.56 Å and 3 Zr at 2.26 to 2.46 Å. Those two atoms are 3.17 Å apart. Its largest moments, in μB, are 0.74 on O, 0.15 on O and 0.10 on F.", "energy_eV": {"HSE06": -12340.668}, "of_which_Kumagai_Oba_correction_eV": 0, "nearest_atoms": ["Hf 0.14 0.05 1.58", "F -0.14 -0.05 -1.58", "O -1.15 -1.40 2.29", "O -1.57 1.16 1.16", "O -0.96 -1.07 0.05", "O 0.78 1.53 2.93", "O 1.60 -1.05 0.50", "O 1.22 -1.00 3.16", "O 1.17 1.59 0.30", "Zr 0.53 -2.17 -1.21", "Zr 0.90 0.02 -3.70", "O -0.11 -1.73 -3.25", "Zr -2.37 0.50 -0.69", "O -1.31 2.13 -1.36", "O 1.67 1.55 -2.35", "O 2.15 -1.05 -2.12", "O -0.80 1.13 -4.02"], "next_state_found": {"method": "HSE06", "higher_by_eV": {"HSE06": 0.02}, "net_spin_μB": 1, "structure": "One F lies between the sites, with 5 O at 2.08 to 2.55 Å, 1 Hf at 2.25 Å and 2 Zr at 2.36 to 2.48 Å. One Hf lies on a 7-fold site of Zr, with 7 O at 2.05 to 2.30 Å and 1 F at 2.25 Å. Those two atoms are 2.25 Å apart. Its largest moments, in μB, are 0.75 on O and 0.10 on F."}}, {"method": "HSE06", "charge": -1, "stable_for_fermi_levels_eV": [1.18, 5.21], "net_spin_μB": 0, "structure": "One F lies between the sites, with 3 Zr at 2.15 to 2.47 Å and 6 O at 2.27 to 2.63 Å. One Hf lies on a 7-fold site of Zr, with 7 O at 2.05 to 2.27 Å. Those two atoms are 3.55 Å apart.", "energy_eV": {"HSE06": -12339.492}, "of_which_Kumagai_Oba_correction_eV": -0.051, "nearest_atoms": ["F 0.94 -1.30 0.76", "Hf -0.94 1.30 -0.76", "O 0.25 -0.20 -1.52", "O 0.79 2.38 -0.48", "O -0.28 0.77 1.19", "O -1.61 2.77 -2.17", "O -2.49 0.14 0.18", "Zr 1.93 -1.34 -1.15", "O -2.04 2.85 0.44", "O 0.10 -2.43 2.54", "O -2.07 0.23 -2.43", "Zr 1.47 -3.45 1.39", "O 0.91 -3.12 -0.69", "O 2.75 0.20 0.17", "Zr -1.24 -0.94 1.87", "O 3.18 -2.42 0.44", "O 2.22 0.21 2.82"]}], "search": {"charges_tried": [-3, -2, -1, 0, 1, 2], "r2SCAN_relaxations_in_the_small_cell": 346, "r2SCAN_relaxations_in_the_main_cell": 37, "HSE06_relaxations": 31}, "host_crystal": {"lattice": "relaxed in r²SCAN", "primitive_cell_Å": ["5.1540 0.0000 -0.0098", "0.0000 5.2256 0.0000", "-0.8618 0.0000 5.2606"], "atoms_Å": ["Zr 0.9036 0.2201 1.5249", "Zr 3.3885 5.0055 3.7259", "Zr 3.8195 2.8328 1.0956", "Zr 0.4727 2.3927 4.1552", "O -0.1904 3.8812 2.7459", "O 4.4826 1.3444 2.5049", "O 4.0516 1.2684 5.1352", "O 0.2405 3.9572 0.1156", "O 1.6574 0.8734 3.4432", "O 2.6348 4.3522 1.8076", "O 2.2039 3.4861 4.4379", "O 2.0883 1.7394 0.8129"], "static_permittivity_in_r2SCAN_xx_yy_zz": [22.5, 21.0, 16.8], "supercells": {"small": {"atoms": 72, "nearest_image_Å": 9.6}, "main": {"atoms": 144, "nearest_image_Å": 12.5, "matrix": [[-1, -2, -1], [1, -2, 1], [-2, 1, 1]], "k_point": [0.23, -0.23, 0.208]}, "large": {"atoms": 288, "nearest_image_Å": 16}}}, "notes_on_the_results": {"notes_with_values_in_HSE06_unless_they_name_another_method": ["Hf_Zr–F_i(+1) is metastable: in r²SCAN the same atoms are 1.55 eV lower as another defect, which isn't counted and wasn't itself searched. There: One Hf lies on a 7-fold site of Zr, with 6 O at 2.05 to 2.23 Å and 1 F at 2.16 Å. One F lies on a 3-fold site of O, with 1 Hf at 2.16 Å, 2 Zr at 2.21 to 2.30 Å and 7 O at 2.50 to 2.85 Å. One O lies 0.75 Å from a 3-fold site of O, with 1 O at 1.47 Å and 3 Zr at 2.20 to 2.34 Å.", "In r²SCAN, at some Fermi levels, the atoms of Hf_Zr–F_i are lower as another defect of charge +1, which isn't counted. There: One Hf lies on a 7-fold site of Zr, with 6 O at 2.05 to 2.23 Å and 1 F at 2.16 Å. One F lies on a 3-fold site of O, with 1 Hf at 2.16 Å, 2 Zr at 2.21 to 2.30 Å and 7 O at 2.50 to 2.85 Å. One O lies 0.75 Å from a 3-fold site of O, with 1 O at 1.47 Å and 3 Zr at 2.20 to 2.34 Å.", "F_i(+1) is metastable: in r²SCAN the same atoms are 1.61 eV lower as another defect, which isn't counted and wasn't itself searched. There: One F lies on a 3-fold site of O, with 3 Zr at 2.17 to 2.27 Å and 5 O at 2.39 to 2.73 Å. One O lies 0.77 Å from a 3-fold site of O, with 1 O at 1.47 Å and 3 Zr at 2.17 to 2.36 Å. Those two atoms are 2.39 Å apart.", "F_i(+1) is metastable: in HSE06 the same atoms are 0.39 eV lower as another defect, which isn't counted and wasn't itself searched. There: One O lies between the sites, with 3 O at 2.06 to 2.31 Å, 3 Zr at 2.28 to 2.73 Å and 1 F at 2.39 Å. One F lies on a 3-fold site of O, with 3 Zr at 2.18 to 2.28 Å and 5 O at 2.39 to 2.70 Å. Those two atoms are 2.39 Å apart. Its largest moments, in μB, are 1.18 on O, 0.43 on O, 0.29 on O and 0.10 on O.", "F_i(0) has more of the host's atoms off their sites than at -1, so its further carriers may be held by the rearranged host as much as by the defect.", "In r²SCAN, at some Fermi levels, the atoms of F_i are lower as another defect of charge +1, which isn't counted. There: One F lies on a 3-fold site of O, with 3 Zr at 2.17 to 2.27 Å and 5 O at 2.39 to 2.73 Å. One O lies 0.77 Å from a 3-fold site of O, with 1 O at 1.47 Å and 3 Zr at 2.17 to 2.36 Å. Those two atoms are 2.39 Å apart.", "In HSE06 the host traps a hole by itself, 0.17 eV from the band's edge, so a further one that a defect holds no more than 0.05 eV deeper isn't counted."]}, "run_times": ["search of many r²SCAN relaxations, four at a time, in the small cell, 9 runs (72 to 73 atoms): 802 to 2,037 s each on 16 vCPUs (AMD EPYC).", "r²SCAN relaxation, in the main cell, 38 runs: 31 to 295 s each on 8 vCPUs (AMD EPYC, Intel Xeon).", "HSE06 band edges, in the primitive cell (12 atoms): 15 s on 32 vCPUs (AMD EPYC).", "r²SCAN band edges, in the primitive cell, 2 runs (12 atoms): 4 to 33 s each on 32 vCPUs (AMD EPYC).", "HSE06 relaxation, in the main cell, 32 runs: 6 to 26 s each on one H100.", "r²SCAN relaxation, in the large cell, 4 runs: 4 to 10 s each on one H100.", "PBE0 relaxation, in the main cell, 5 runs: 7 to 13 s each on one H100.", "PBE0 band edges, in the primitive cell (12 atoms): 13 s on 32 vCPUs (AMD EPYC)."]}